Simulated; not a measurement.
{"formula": "W3O8", "space_group": "Cmmm", "property": "Bader charges", "method": {"name": "r²SCAN+U (U = 3 eV on W), with Bader's analysis of the density", "program": "our DFT code", "known_error": "In our tests on over 100 crystals, our DFT code's and VASP's mean charges of an element differed by 0.01 e in the median, and by about 0.3 e at most, in perchlorates, where our DFT code's match a calculation with all the electrons."}, "notes": ["Sites are numbered by element in the order of the structure's list, and are given only where an element's atoms differ by 0.05 e or more.", "A Bader charge is not an oxidation state: in a salt it's usually smaller, and in an alloy it also counts how the atoms share the space.", "Our own script averages the atoms' charges, and gives any maximum of the density on a bond between two like atoms of a non-metal or metalloid to those atoms.", "Electrons between the atoms, as in an electride, count as an atom's unless the density has a maximum there.", "The values leave out spin–orbit coupling.", "The remaining notes are on the crystal's structure and ground state.", "The magnetic orders were compared without spin–orbit coupling, which is strong on W, and can change which is lowest.", "r²SCAN+U can choose the wrong magnetic order, or give one to a crystal that really has none.", "A U can give moments to a compound with one d electron that really has none, as it does the metal SrVO₃, and VO₂, whose ions really pair."], "caution": "The crystal's structure or ground state is in some doubt; see the notes after the results.", "structure": {"cell": {"a": 6.367, "b": 10.494, "c": 3.788}, "sites": [["W", "2a", 0, 0, 0], ["W", "4i", 0, 0.3156, 0], ["O", "2b", 0.5, 0, 0], ["O", "2d", 0, 0, 0.5], ["O", "4j", 0, 0.3102, 0.5], ["O", "8p", 0.1855, 0.1516, 0]], "relaxed_in": "r²SCAN+U (U = 3 eV on W)", "starting_structure": "a calculated one from the Materials Project"}, "values": {"mean_charges_e": {"W": 3.05, "O": -1.15}, "charges_of_unlike_sites_e": {"W1": 2.92, "W2": 3.12, "O1": -1.12, "O2": -1.15, "O3": -1.1, "O4": -1.17}, "mean_basin_volumes_Å3": {"W": 9.1, "O": 12.4}}, "ground_state": {"method": "r²SCAN+U", "program": "our DFT code", "energy_above_hull_meV_per_atom": 14, "magnetic_order": "ferromagnetic"}, "notes_on_the_results": {"notes": ["The remaining notes are on the crystal's structure and ground state.", "The crystal comes out as a metal with its U, which suits insulators: a U favours moments, and an order of charges or orbitals that would open a gap can be missed.", "A U works against bonds between atoms of Mo or W, and favours moments in their place: in our tests with r²SCAN, it removed the pairs of MoO₂'s measured structure, and took the real La₂Mo₂O₇ from 9 to 67 meV per atom above the hull. Here such atoms have moments and lie near enough to bond, so those moments, the structure and any gap may be false, and the crystal may seem more stable than it is."]}, "run_times": {"this_property": ["Our DFT code, r²SCAN+U single point with Bader charges (11 atoms, 704 k-points, spin-polarised): 25 s on 16 vCPUs (AMD EPYC)."]}}